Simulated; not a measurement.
{"formula": "MgFePd2", "space_group": "P4/mmm", "property": "altermagnetism and spin splitting", "method": {"name": "r²SCAN", "program": "dft", "known_error": "Its classing of a given order agreed with a second analysis for all 137 antiferromagnets in our tests, so it is as sure as the calculated order and structure."}, "notes": ["The remaining notes are on the crystal's structure and ground state.", "r²SCAN puts the magnetic metals Cr, Fe and Co too low in energy beside many of their compounds, so one that has been made can seem unstable, most of all where that element is among its competing phases.", "r²SCAN can give a metal moments that are too large, or that the real one lacks, and can choose the wrong order."], "caution": "The crystal's structure or ground state is in some doubt; see the notes after the results.", "structure": {"cell": {"a": 2.965, "c": 6.784}, "sites": [["Mg", "1a", 0, 0, 0], ["Fe", "1b", 0, 0, 0.5], ["Pd", "2h", 0.5, 0.5, 0.2678]], "relaxed_in": "r²SCAN", "starting_structure": "a calculated one from the Alexandria database"}, "values": {"is_altermagnet": false, "largest_spin_moment_within_a_sphere_μB": 3.4}, "ground_state": {"method": "r²SCAN", "program": "dft", "energy_above_hull_meV_per_atom": 65, "magnetic_order": "antiferromagnetic", "kind_of_order_is_decided_in_this_method": false}, "notes_on_the_results": {"notes": ["In the calculated order, spins are parallel out to 6.63 Å, and opposed in all of the Fe–Fe pairs at 6.78 Å and in all at 7.40 Å. The real crystal's pattern can be another.", "It isn't an altermagnet, since a translation takes one spin's atoms to the other's, which makes the two spins' bands the same at every k-point. None of the orders that were searched is one.", "The remaining notes are on the crystal's structure and ground state.", "The magnetic order is undecided, since the lowest states are too close to rank with confidence."]}}